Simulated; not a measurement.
{"formula": "Ca2Rh", "space_group": "I4/mmm", "property": "plasma frequency and Fermi velocity", "method": {"name": "r²SCAN+rVV10", "program": "The DFT code and BoltzTraP2 26.3.1", "known_error": "In our tests on 28 metals, its plasma frequencies missed the measured ones by 13% in the median and were mostly too high, most of all in the magnets Fe and FeSn, at 1.7 and 2.6 times the measured."}, "notes": ["BoltzTraP2 interpolated the bands from 244 irreducible k-points. The sums over the Fermi surface are at 300 K, without spin–orbit coupling. The plasma frequency is Drude's, unscreened. All electrons are taken to have one mean free path λ, which isn't calculated. Correlations that make electrons heavier are left out."], "caution": "The crystal's structure or ground state is in some doubt; see the notes after the results.", "values": {"plasma_frequency_eV": 4.92, "rms_fermi_velocity_1e5_m_per_s": 7.14, "resistivity_times_mean_free_path_1e-16_ohm_m2": 14.9, "lowest_plasma_frequency_eV": 4.88, "highest_plasma_frequency_eV": 4.94, "resistivity_times_mean_free_path_along_best_axis_1e-16_ohm_m2": 14.6, "resistivity_times_mean_free_path_along_worst_axis_1e-16_ohm_m2": 15.0}, "structure": {"cell": {"a": 3.441, "c": 13.415}, "sites": [["Ca", "4e", 0, 0, 0.3775], ["Rh", "2a", 0, 0, 0]], "relaxed_in": "r²SCAN+rVV10", "starting_structure": "a calculated one from the Alexandria database"}, "ground_state": {"method": "r²SCAN+rVV10", "program": "dft", "energy_above_hull_meV_per_atom": 40, "magnetic_order": "none"}, "notes_on_the_results": {"notes": ["The plasma frequency is 4.94 eV in the ab plane and 4.88 along c, with a root mean square of 4.92. On their own k-mesh, these sums have 0.48 states per eV and atom at the Fermi level.", "The resistivity times λ is 15.0 × 10⁻¹⁶ Ω m² in the ab plane and 14.6 along c, with a harmonic mean of 14.9.", "The remaining notes are on the crystal's structure and ground state.", "Another structure of this formula, one from Alexandria in space group I4/mcm, lies 23 meV per atom below the crystal."]}, "run_times": {"this_property": ["r²SCAN+rVV10 single point with band energies, 3 runs (3 atoms, 512 k-points): from 14 s (bands at 108 k-points) to 25 s (bands at 320 k-points) on 4 vCPUs (Intel Xeon), summing to 56 s.", "BoltzTraP2, band interpolation and Boltzmann transport, 2 runs (3 atoms, 4 bands): 8 s (108 irreducible k-points) and 9 s (244 irreducible k-points) on 4 vCPUs (AMD EPYC).", "Together these used 4.9 vCPU-minutes."]}}